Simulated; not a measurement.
{"formula": "HgGeS", "space_group": "P3m1", "property": "band gap under pressure", "method": {"name": "r²SCAN+rVV10, from cells of slightly less and more volume with the shape and atoms relaxed, at 0 K", "program": "dft", "known_error": "In our tests of r²SCAN on nine mostly stiff crystals without moments, the gap's dE/d ln V was on average 1.0 eV from the measured one and its dE/dP 7 meV per GPa, though a soft crystal's error per GPa can be many times that."}, "notes": ["Its molecules, chains or layers are only weakly bound to one another, so the modulus, and any slope per GPa, is rough.", "The slopes leave out spin–orbit coupling, which can change them.", "The remaining notes are on the crystal's structure and ground state.", "Without spin–orbit coupling, a narrow gap in r²SCAN+rVV10 of a compound of Sb, Te, Hg or Tl can be too wide as well as too narrow."], "values": {"gap_slope_with_pressure_meV_per_GPa": -367, "gap_slope_with_log_volume_eV": 8.43, "least_direct_gap_slope_with_log_volume_eV": 2.15, "hydrostatic_bulk_modulus_GPa": 23.0}, "structure": {"cell": {"a": 3.438, "c": 7.331}, "sites": [["Hg", "1a", 0, 0, 0], ["Ge", "1b", "1/3", "2/3", 0.3986], ["S", "1c", "2/3", "1/3", 0.5833]], "relaxed_in": "r²SCAN+rVV10", "starting_structure": "a calculated one from the Alexandria database"}, "ground_state": {"method": "r²SCAN+rVV10", "program": "dft", "energy_above_hull_meV_per_atom": 83, "band_gap_eV": 0.79, "band_gap_with_spin_orbit_eV": 0.71, "magnetic_order": "none"}, "notes_on_the_results": {"notes": ["With 2% less and more volume (steps of 0.02 in ln V), and the shape and atoms relaxed, the pressure changes by +0.49 and −0.43 GPa, which is a bulk modulus of 23.0 GPa. Each 1% of volume changes a by 0.17% and c by 0.66%.", "The r²SCAN+rVV10 gap changes by −172 meV when squeezed and by +165 meV when stretched, so dE/d ln V is 8.43 eV and dE/dP is −367.1 meV per GPa.", "The least direct gap changes by −45 meV when squeezed and by +41 meV when stretched, so its dE/d ln V is 2.15 eV and its dE/dP is −93.7 meV per GPa."]}, "run_times": {"this_property": ["r²SCAN+rVV10 relaxation in a fixed cell, 5 runs (3 atoms, 605 k-points): from 7 s (1 step) to 13 s (3 steps) on 4 vCPUs (AMD EPYC), summing to 46 s.", "r²SCAN+rVV10 single point with band energies, 3 runs (3 atoms, bands at 55 k-points): from 6 s (405 k-points) to 7 s (144 k-points) on 4 vCPUs (AMD EPYC), summing to 19 s.", "Together these used 4.3 vCPU-minutes."]}}